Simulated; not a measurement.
{"formula": "Ge8Te7Se", "space_group": "R3m", "property": "surface energy and band edges", "of": {"face": "(1 1 -2 0)", "terminations": ["Ge, with Ge2Te4 at 0.10 Å beneath it as cut", "Ge4Te3Se, with Ge at 1.97 Å beneath it as cut"]}, "method": {"name": "r²SCAN+rVV10 on a slab, with HSE06 for the band edges that are marked so", "program": "dft", "known_error": "In our tests on ten faces, ionisation energies were on average 0.4 eV off in HSE06 and 0.8 in r²SCAN, and up to 1.1 and 1.7 too low (MgO), and seven faces' affinities 0.3 and 0.4 eV off on average, and up to 0.9 and 1.2; the surface energy is untested."}, "notes": ["The cut breaks 12.6 Ge–Te (2.79 to 3.22 Å) and 1.0 Ge–Se (2.62 Å) bonds per nm², besides 1.0 Ge–Se (3.30 Å) and 1.0 Ge–Te (3.33 Å) contacts, for the two new faces together.", "The slab's two sides differ, so its energy and stress are their means, and any pair of numbers is in the order of the terminations.", "The slab is bare and stoichiometric. A learned potential (PET-OMat) chose its cut and starting positions, from which r²SCAN+rVV10 relaxed it, with its middle held. A reconstruction may have been missed.", "The values leave out spin–orbit coupling."], "caution": "Some of these results are doubtful; see the notes after them.", "structure": {"cell": {"a": 8.284, "c": 21.624}, "sites": [["Ge", "3a", 0, 0, 0], ["Ge", "3a", 0, 0, 0.4993], ["Ge", "9b", 0.1585, 0.8415, 0.8318], ["Ge", "9b", 0.1654, 0.8346, 0.334], ["Te", "3a", 0, 0, 0.2663], ["Te", "9b", 0.1665, 0.8335, 0.0991], ["Te", "9b", 0.1666, 0.8334, 0.5991], ["Se", "3a", 0, 0, 0.7716]], "relaxed_in": "r²SCAN+rVV10", "starting_structure": "an ordered model of a disordered alloy, made by putting other elements into a structure from the Materials Project or the Crystallography Open Database and relaxing it with the learned potential PET-OMat", "slab": {"atoms": 80, "thickness_A": 20.7, "surface_cell": {"a": 8.65, "b": 11.98, "gamma": 86.6}}}, "values": {"mean_surface_energy_J_per_m2": 0.49, "ionisation_energy_eV": [4.68, 4.71], "electron_affinity_eV": [4.24, 4.27], "ionisation_energy_hse06_eV": [4.72, 4.75], "electron_affinity_hse06_eV": [4.1, 4.12], "mean_tensile_surface_stress_averaged_over_directions_N_per_m": 0.5, "outer_atoms_move_out_from_slab_middle_A": [{"Ge": -0.34}, {"Te": -0.01, "Ge": -0.21, "Se": -0.2}]}, "ground_state": {"method": "r²SCAN+rVV10", "program": "dft", "energy_above_hull_meV_per_atom": 37, "magnetic_order": "none"}, "notes_on_the_results": {"notes": ["The surface stress isn't converged with thickness: a thinner slab gives 0.7 N/m.", "Another cut of this face gives 0.45 J/m².", "The remaining notes are on the crystal's structure and ground state.", "In r²SCAN+rVV10, a gap as narrow as this crystal's is often half the real one, or less."]}, "run_times": {"this_property": ["The learned potential PET-OMat, first guess at the structure, which DFT may not use (16 atoms): 11 s on 4 vCPUs (Intel Xeon).", "The learned potential PET-OMat, screening and relaxations of candidate slabs, 6 runs (at most 128 atoms): from 51 s (1 face) to 4.7 min (12 faces) on 16 vCPUs, summing to 10 min.", "r²SCAN+rVV10 single point, 27 runs: from 20 s (48 atoms, 4 k-points, cell with vacuum) to 6.2 min (80 atoms, 35 k-points, cell with vacuum) on 16 vCPUs (AMD EPYC), summing to 39 min.", "r²SCAN+rVV10 single point, 7 runs (16 atoms): from 35 s (80 k-points) to 3.5 min (441 k-points) on 4 vCPUs, summing to 9.7 min.", "r²SCAN+rVV10 relaxation in a fixed cell, 3 runs (6 k-points, cell with vacuum): from 55 s (48 atoms, 5 steps) to 2.5 min (80 atoms, 6 steps) on 16 vCPUs (AMD EPYC), summing to 5.5 min.", "r²SCAN+rVV10 relaxation in a fixed cell (48 atoms, 6 k-points, cell with vacuum, 5 steps): 5 s on one H100 GPU.", "r²SCAN+rVV10 single point with band energies, 2 runs (80 atoms, 12 k-points, bands at 17 k-points, cell with vacuum): 4.4 to 4.5 min each on 16 vCPUs (AMD EPYC).", "r²SCAN+rVV10 single point with band energies, 2 runs (16 atoms, bands at 1 k-point): 18 s (50 k-points) and 22 s (4×4×4 k-mesh) on 4 vCPUs (AMD EPYC).", "HSE06 single point with band energies (16 atoms, 50 k-points, bands at 3 k-points): 1.8 min on 16 vCPUs (AMD EPYC).", "HSE06 single point, 2 runs (48 atoms, 4 k-points, cell with vacuum): 31 to 33 min each on 32 vCPUs (AMD EPYC).", "Together these used 52 vCPU-hours and 5 s of an H100.", "These runs were for 12 cuts of its faces together."]}}